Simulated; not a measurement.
{"formula": "CeHgF6", "space_group": "Fm-3m", "property": "electric field gradients and quadrupole couplings", "method": {"name": "r²SCAN", "program": "dft", "known_error": "In our tests on 74 crystals, 83 quadrupole couplings of various elements lay typically 10% from the measured ones, and within 25% four times in five, though small ones can be far off."}, "notes": ["The gradients are for atoms at rest. Vzz is the tensor's principal value of largest size.", "Spin–orbit coupling is left out, which can move the gradients at and beside Ce and Hg. In our tests it moved some heavy elements' by next to nothing, and Bi's in Bi₂Se₃ by over half.", "The remaining notes are on the crystal's structure and ground state.", "The gap of a halide in r²SCAN is typically 25 to 35% too narrow, by our tests.", "With spin–orbit coupling a gap in r²SCAN is usually too narrow, so it needn't be nearer the real one than the gap without."], "values": {"sites": {"Ce": {"Vzz_1e21_V_per_m2": 0.0}, "Hg": {"Vzz_1e21_V_per_m2": 0.0}, "F": {"Vzz_1e21_V_per_m2": 8.59, "asymmetry": 0.0, "Vzz_axis": "along ⟨100⟩ (along its bonds to Ce and Hg)"}}}, "structure": {"cell": {"a": 8.895}, "sites": [["Ce", "4a", 0, 0, 0], ["Hg", "4b", 0.5, 0.5, 0.5], ["F", "24e", 0.2434, 0, 0]], "relaxed_in": "r²SCAN", "starting_structure": "a calculated one from the Alexandria database"}, "ground_state": {"method": "r²SCAN", "program": "dft", "energy_above_hull_meV_per_atom": 81, "magnetic_order": "none"}, "notes_on_the_results": {"notes": ["Among the atoms of F, Vzz lies along 3 different directions.", "By Löwdin's projections, F's p orbital along the axis of Vzz holds 1.77 electrons, and the two across it 1.90 each on average. These counts move charge from anions to cations, so they compare only between sites with like neighbours, and to about 0.03 electron. In our tests an imbalance of under 0.2 electron followed the gradient poorly.", "The remaining notes are on the crystal's structure and ground state.", "The crystal lies 81 meV per atom above another structure of this formula, one from our own calculations in space group Pmn2_1."]}, "run_times": {"this_property": ["r²SCAN single point with electric field gradients (8 atoms, 6×6×6 k-mesh): 15 s on 4 vCPUs (Intel Xeon).", "r²SCAN single point (8 atoms, 6×6×6 k-mesh): 12 s on 4 vCPUs (Intel Xeon).", "Together these used 1.8 vCPU-minutes."]}}